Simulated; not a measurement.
{"formula": "BiFe(BO3)2", "space_group": "R-3", "property": "band gap", "method": {"name": "HSE06, without phonons or spin–orbit coupling, but for the values that name the coupling", "program": "dft", "known_error": "In our tests on 44 magnetic insulators of 3d metals, HSE06 missed the measured gap, mostly an edge of absorption, by 0.7 eV on average, and was usually too wide."}, "notes": ["Whether the gap is direct is judged in the zone of the magnetic cell, which is twice as large as the crystal's primitive cell and folds its bands.", "Excitations within a partly filled d shell can absorb light far below this gap.", "That is with the moments along c, and is only an estimate, since a magnet's band edges may be other states in the two methods.", "The remaining notes are on the crystal's structure and ground state.", "r²SCAN+U can choose the wrong magnetic order, or give one to a crystal that really has none."], "structure": {"cell": {"a": 4.875, "c": 15.823}, "sites": [["Bi", "3a", 0, 0, 0], ["Fe", "3b", 0, 0, 0.5], ["B", "6c", 0, 0, 0.2399], ["O", "18f", 0.0331, 0.4069, 0.9089]], "relaxed_in": "r²SCAN+U (U = 2.5 eV on Fe)", "starting_structure": "a calculated one, made by putting other elements into a structure from the Materials Project or the Crystallography Open Database and relaxing it with the learned potential PET-OMat"}, "values": {"band_gap_eV": 3.16, "gap_type": "indirect", "least_direct_gap_eV": 3.2, "band_gap_with_spin_orbit_eV": 3.08, "sizes_of_the_largest_moments_within_atomic_spheres_μB": {"Fe": 4.11}}, "ground_state": {"method": "r²SCAN+U", "program": "dft", "energy_above_hull_meV_per_atom": 11, "band_gap_eV": 2.28, "band_gap_with_spin_orbit_eV": 2.2, "magnetic_order": "antiferromagnetic"}, "notes_on_the_results": {"notes": ["The gap with spin–orbit coupling is HSE06's, less the 0.08 eV that the coupling takes from the gap in r²SCAN+U on this structure."]}, "run_times": {"this_property": ["HSE06 single point with band energies (20 atoms, 40 k-points, bands at 8 k-points, spin-polarised): 59 s on 16 vCPUs (AMD EPYC)."]}}